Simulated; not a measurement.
{"formula": "Ba2NbO(PO4)2F", "space_group": "P2_1", "property": "band gap", "method": {"name": "HSE06, without phonons or spin–orbit coupling, but for the values that name the coupling", "program": "dft"}, "values": {"band_gap_eV": 4.83, "gap_type": "direct", "valence_top_at": "Γ", "conduction_bottom_at": "Γ", "least_direct_gap_eV": 4.83, "band_gap_with_spin_orbit_eV": 4.83}, "structure": {"cell": {"a": 7.099, "b": 7.197, "c": 9.028, "beta": 90.75}, "sites": [["Ba", "2a", 0.1694, 0, 0.0663], ["Ba", "2a", 0.1725, 0.2166, 0.5733], ["Nb", "2a", 0.4757, 0.3561, 0.2517], ["P", "2a", 0.3025, 0.7186, 0.4269], ["P", "2a", 0.3052, 0.5054, 0.9273], ["O", "2a", 0.1778, 0.5785, 0.5026], ["O", "2a", 0.1783, 0.642, 0.0049], ["O", "2a", 0.1885, 0.8758, 0.359], ["O", "2a", 0.1927, 0.3457, 0.8616], ["O", "2a", 0.2401, 0.2838, 0.2681], ["O", "2a", 0.4302, 0.6032, 0.8093], ["O", "2a", 0.4334, 0.6238, 0.3103], ["O", "2a", 0.4526, 0.8018, 0.5382], ["O", "2a", 0.4598, 0.4262, 0.0373], ["F", "2a", 0.2422, 0.9468, 0.7714]], "relaxed_in": "r²SCAN", "starting_structure": "a calculated one from the Materials Project"}, "ground_state": {"method": "r²SCAN", "program": "dft", "energy_above_hull_meV_per_atom": 0, "band_gap_eV": 3.66, "magnetic_order": "none"}, "notes_on_the_results": {"notes": ["Spin–orbit coupling doesn't change the gap in r²SCAN on this structure, and so is taken not to change HSE06's."], "on_the_method": {"known_error": "In our tests on 35 oxides of early transition metals to which it gave over 4 eV, HSE06's gap was always wider than the measured one, mostly an edge of absorption, by 1.0 eV on average."}}, "run_times": {"this_property": ["HSE06 single point with band energies (30 atoms, 12 k-points, bands at 7 k-points): 56 s on 16 vCPUs (AMD EPYC).", "r²SCAN+SOC single point with band energies (30 atoms, 24 k-points, with a search for the band edges over many further k-points): 1.9 min on 16 vCPUs (AMD EPYC).", "Together these used 46 vCPU-minutes.", "Of these, the runs added for a study of the band edges with spin–orbit coupling (methods run: r²SCAN+SOC) used 31 vCPU-minutes.", "A calculation may also rest on runs that weren't added for it."]}}